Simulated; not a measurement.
{"formula": "AgCo2F12", "space_group": "P-1", "property": "electric field gradients and quadrupole couplings", "method": {"name": "r²SCAN+U+rVV10 (U = 2.3 eV on Co)", "program": "dft", "known_error": "In our tests on 74 crystals, none a known magnet or with a U, 83 quadrupole couplings lay typically 10% from the measured ones, but small ones can be far off, and in four salts with nearly degenerate d orbitals Fe's Mössbauer splittings were mostly 1.6 to 3 times too large."}, "notes": ["The gradients are for atoms at rest. Vzz is the tensor's principal value of largest size. A coupling is the size of eQVzz/h, for the isotope's tabulated quadrupole moment Q (Stone, IAEA, INDC(NDS)-0833, 2021). A site's number counts its element's sites in the structure's order.", "The gradients are those of the magnetic state, whose order, uneven filling of the orbitals or slight distortion can give a site a gradient or an asymmetry that the structure's symmetry forbids. Where it makes a site's atoms differ, the largest is given. An NQR line leaves out the hyperfine field of that order, which would split it.", "The remaining notes are on the crystal's structure and ground state.", "r²SCAN+U+rVV10 can choose the wrong magnetic order, or give one to a crystal that really has none."], "caution": "The crystal's structure or ground state is in some doubt; see the notes after the results.", "structure": {"cell": {"a": 4.77, "b": 5.219, "c": 8.527, "alpha": 75.63, "beta": 89.27, "gamma": 62.56}, "sites": [["Ag", "1a", 0, 0, 0], ["Co", "2i", 0.2184, 0.5237, 0.7142], ["F", "2i", 0.1845, 0.2503, 0.2796], ["F", "2i", 0.1989, 0.2536, 0.9435], ["F", "2i", 0.1975, 0.261, 0.6302], ["F", "2i", 0.28, 0.741, 0.8748], ["F", "2i", 0.2974, 0.7469, 0.5526], ["F", "2i", 0.3514, 0.7173, 0.2037]], "relaxed_in": "r²SCAN+U+rVV10 (U = 2.3 eV on Co)", "starting_structure": "a guess, made by putting other elements into another crystal's structure, and relaxing or resizing it with learned potentials"}, "values": {"sites": {"Ag": {"Vzz_1e21_V_per_m2": -13.8, "asymmetry": 0.11}, "Co": {"Vzz_1e21_V_per_m2": 5.59, "asymmetry": 0.47, "Vzz_axis": "at 54° to its shortest bond (to F)", "isotope": "59Co", "quadrupole_coupling_size_MHz": 56.7, "highest_NQR_line_MHz": 11.9}, "F1": {"Vzz_1e21_V_per_m2": 10.3, "asymmetry": 0.05}, "F2": {"Vzz_1e21_V_per_m2": 25.3, "asymmetry": 0.27}, "F3": {"Vzz_1e21_V_per_m2": 9.79, "asymmetry": 0.2}, "F4": {"Vzz_1e21_V_per_m2": 24.3, "asymmetry": 0.25}, "F5": {"Vzz_1e21_V_per_m2": 9.58, "asymmetry": 0.23}, "F6": {"Vzz_1e21_V_per_m2": 19.9, "asymmetry": 0.2}}}, "ground_state": {"method": "r²SCAN+U+rVV10", "program": "dft", "energy_above_hull_meV_per_atom": 49, "magnetic_order": "ferrimagnetic", "kind_of_order_is_decided_in_this_method": false}, "notes_on_the_results": {"notes": ["By Löwdin's projections, Co's d orbitals hold 6.61 electrons, and dxy + dx²−y² − (dxz + dyz)/2 − dz² is +0.03, with z along the axis of Vzz. These counts move charge from anions to cations, so they compare only between sites with like neighbours, and to about 0.03 electron. A positive imbalance makes Vzz more positive, but uneven p orbitals, which aren't counted, often outweigh it.", "The remaining notes are on the crystal's structure and ground state.", "The magnetic order is undecided, since the lowest states are too close to rank with confidence.", "The gap depends on the order: in r²SCAN+U+rVV10 and on the same k-points, another state, with opposed spins and no net moment, has a gap that is 0.07 eV wider.", "The crystal has moments on Ag, which has no U, and in our tests on such compounds the gap in r²SCAN+U+rVV10 was typically a third of HSE06's."]}, "run_times": {"this_property": ["r²SCAN+U+rVV10 single point with electric field gradients (15 atoms, 224 k-points, spin-polarised): 50 s on 16 vCPUs (AMD EPYC).", "r²SCAN+U+rVV10 single point (15 atoms, 224 k-points, spin-polarised): 51 s on 16 vCPUs (AMD EPYC).", "Together these used 27 vCPU-minutes."]}}